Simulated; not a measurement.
{"fragment": "PF2", "formula": "PF2", "face": "Rh(211)", "about": "Part of a network of reactions for the thermal atomic layer deposition of Rh on itself. The slab was cut from the crystal at rev-vdW-DF2's lattice (a = 3.811 Å), and is 8.4 Å thick, with its lowest 50% of atoms held. It has (111) terraces three atoms wide, between (100) steps. In rev-vdW-DF2's tests of this slab with Cl, CO and an adatom, a finer k-mesh than the energies' moved an energy of adsorption by up to 0.02 eV (1.3%), a wider cell (where the site was the same) by 0.006 eV (0.4%), and more held layers by 0.03 eV (1.7%), where the percentages are of those energies' mean size. The clean slab has no moment in rev-vdW-DF2, but r²SCAN+rVV10 has a magnetic state that is 2 meV an atom lower, which isn't used.", "method": "Plane-wave PAW DFT. rev-vdW-DF2 made the structures and vibrations, from starts that learned potentials proposed, and r²SCAN+rVV10, optB88-vdW and RPBE are single points on those structures. optB88-vdW is close kin to rev-vdW-DF2, so their agreement shows little, and RPBE has no dispersion, so it binds large fragments too weakly. A star marks what is adsorbed. Each fragment is alone in its cell on a clean face, where a film that grows is crowded and rough. Energies are electronic, with no zero-point energy unless they say so. The slab is Rh72, with its lowest 36 atoms held, in a cell of 1.07 nm² by 25 Å, with a dipole correction. Its k-mesh is 2×2 shifted for structures and 3×3 for energies, which are extrapolated from a Gaussian smearing of 0.2 eV. Each energy had a search for lower electronic states. rev-vdW-DF2's also tested for a magnet, and the other methods have spin only where it found one. Free molecules and solids were relaxed in rev-vdW-DF2 too, in cells and meshes of their own, and each method has one cutoff for them and the slab. Atoms count as bonded within 1.22 times the sum of their covalent radii plus 0.1 Å, and hollows of different stacking aren't told apart. Wavenumbers are with the slab held still, so by the reduced mass the stretch of a bond to one of its atoms is too low, by up to about half where that atom is much the lighter.", "search": "The learned potential PET-MAD relaxed 112 starts, which were made by docking it at random sites. It then tried 64 changes to the lowest. Another learned potential relaxed 144 more starts. DFT relaxed 5 of the proposed structures.", "known_errors": ["Against 9 binding energies of H, O and small molecules on Ru, Rh and Ir, derived from measurements, the mean absolute error was 0.33 eV (29% of the mean size) in rev-vdW-DF2, 0.49 (43%) in r²SCAN+rVV10, 0.33 (29%) in optB88-vdW and 0.29 (25%) in RPBE. In rev-vdW-DF2, all of them were too strong. RPBE's error is mostly that of NH₃ and two alkanes, which it binds too weakly or not at all. In rev-vdW-DF2, 7 differences between them of over 0.2 eV (0.61 on average) were 25% off, and 100% had the right sign. So rev-vdW-DF2 missed our pass mark (0.2 eV and 25%, with differences under 50% off and 85% right in sign). Trends between faces are barely tested. No measured case had a halogen, a precursor or a large ligand, or was on Mo or a compound.", "A random 75 early fragments were searched again, about three times as hard and from another seed. In rev-vdW-DF2 that found a state over 0.1 eV lower (3% of a mean formation energy) in 6 of them, by at most 0.8 eV. The larger ones among them had had about 50 to 65 starts on PET-MAD, where later ones have 112."], "first_starts_that_became_something_else_on_PET-MAD": {"PF* + F*": 4, "2 F* + P*": 1}, "formation_energy_eV": {"reaction": "2 HF(g) + PH3(g) → PF2* + 2.5 H2(g)", "rev-vdW-DF2": -2.96, "r²SCAN+rVV10": -3.26, "optB88-vdW": -3.02, "RPBE": -2.23, "range": "1.03 eV, 36% of their mean size (0.30 eV without RPBE)", "signs": "agree"}, "in_rev-vdW-DF2": {"bonded": "P to 2 Rh", "bonds_to_the_slab_Å": {"P2–Rh(s)": [2.2, 2.2]}, "own_bonds_Å": {"F1–P2": 1.59, "P2–F3": 1.59}, "bader_charge_e": 0.1, "bader_charges_e": {"F1": -0.79, "P2": 1.67, "F3": -0.79}, "work_function_eV": {"clean": 5.15, "with_it": 5.47}, "d_band_centre_of_the_bonded_atoms_when_clean_eV": -1.59, "largest_move_of_a_slab_atom_Å": 0.08, "wavenumbers_cm-1": "19 110 114 167 223 296 404 786 813", "poses_and_their_eV_above_it_on_the_structures_mesh": [["P to 2 Rh", 0.0], ["P to 2 Rh", 0.11], ["P to 4 Rh", 0.13]], "structure_Å": "F1 0.00 0.00 2.55; P2 -0.87 -1.06 1.74; F3 -1.47 -1.80 3.02; Rh(s) -2.15 -0.45 0.07; Rh(s) -0.01 -2.20 0.07"}, "run_times": ["a search for a fragment's poses with the learned potential PET-MAD (75 atoms): 330 s on 16 vCPUs (AMD EPYC).", "relaxations with a learned potential, and not DFT (75 atoms): 19 s on one shared H100.", "rev-vdW-DF2 relaxation of a slab, 6 runs (72 to 75 atoms): 34 to 224 s each on 16 vCPUs (AMD EPYC, Intel Xeon).", "rev-vdW-DF2 single point on a slab, with a search for lower electronic states, 3 runs (72 to 75 atoms): 25 to 363 s each on 16 vCPUs (AMD EPYC).", "r²SCAN+rVV10 single point on a slab, with a search for lower electronic states, 2 runs (72 to 75 atoms): 122 to 326 s each on 16 vCPUs (AMD EPYC).", "optB88-vdW single point on a slab, with a search for lower electronic states, 2 runs (72 to 75 atoms): 38 to 84 s each on 16 vCPUs (AMD EPYC, Intel Xeon).", "RPBE single point on a slab, with a search for lower electronic states, 2 runs (72 to 75 atoms): 29 to 51 s each on 16 vCPUs (AMD EPYC).", "rev-vdW-DF2 force constants of an adsorbate by finite differences in the DFT code (75 atoms): 425 s on 16 vCPUs (Intel Xeon)."]}